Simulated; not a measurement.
{"step": "SiH3CH3* → SiH2CH3* + H*", "covered_by": "Pt*, 28 in the cell, or 17.7 a nm²", "face": "PtSi(011)", "about": "Part of a network of reactions for the thermal atomic layer deposition of PtSi on itself. The slab was cut from the crystal at rev-vdW-DF2's lattice (a = 5.657, b = 3.626, c = 5.967 Å), and is 8.2 Å thick, with its lowest 50% of atoms held and Si outermost. In rev-vdW-DF2 it had the lowest surface energy of 37 endings of 9 low-index faces that aren't polar, each in its smallest cell, at chemical potentials midway between those of the film's equilibria with its two neighbouring solids. In rev-vdW-DF2's tests of this slab with Cl, CO and an adatom, a finer k-mesh than the energies' moved an energy of adsorption by up to 0.02 eV (1.4%), and more held layers by 0.11 eV (9.7%), where the percentages are of those energies' mean size.", "method": "Plane-wave PAW DFT in our DFT code. rev-vdW-DF2 made the structures and vibrations, from starts that learned potentials proposed, and r²SCAN+rVV10, optB88-vdW and RPBE are single points on those structures. optB88-vdW is close kin to rev-vdW-DF2, so their agreement shows little. RPBE has no dispersion, so it binds large fragments too weakly, to the slab and to each other. A star marks what is adsorbed. Energies are electronic, with no zero-point energy unless they say so. PET-MAD ran with D3 dispersion. The slab is Pt48Si48, with its lowest 48 atoms held, in a cell of 1.58 nm² by 27.5 Å, with a dipole correction. Its k-mesh is 2×2 shifted for structures and 2×2 shifted for energies, which are extrapolated from a Gaussian smearing of 0.2 eV. Each energy had a search for lower electronic states. rev-vdW-DF2's also tested for a magnet, and the other methods have spin only where it found one. In a bond or a structure the slab's atoms are marked (s) and the layer's (l), and z is from the slab's highest atom under the layer alone. Atoms count as bonded within 1.22 times the sum of their covalent radii plus 0.1 Å, and hollows of different stacking aren't told apart. Wavenumbers are with the slab held still, so by the reduced mass the stretch of a bond to one of its atoms is too low, by up to about half where that atom is much the lighter. The layer is held still too, so the stretch of a heavy atom's bond to one of its light atoms can be several times too low. The layer serves as the surface. Its atoms stay near their places in the lowest arrangement found in which all touch the slab, and none of the slab's moves by over about 1.8 Å. Each energy is taken against that layer alone. Whatever the equation names is added to the whole layer. Whether such a layer would form, or last at a process's temperature, isn't tested here. Each reactant and product is at its lowest found, in a cell of its own with the whole layer. But SiH3CH3* was sought by landing the free molecule, so a lower form may lie behind a barrier. A path may pass through such a form, and the values still count from the given one.", "the_layer_alone_in_rev-vdW-DF2": {"copies_by_their_bonds": {"Pt to 1 Si": 14, "Pt to 1 Pt and 2 Si": 4, "Pt to 2 Pt and 1 Si": 4, "Pt to 1 Pt and 1 Si": 4, "Pt to 3 Pt and 2 Si": 2}, "contacts_of_bonding_length_between_copies": {"Pt–Pt": 84}, "it_rebuilds_the_face": "It moves atoms of the slab by up to about 1.1 Å."}, "search": "The learned potential PET-MAD began 18 scans and 40 guesses with the bonds half made, and refined the lowest. DFT tried 3 of its lowest paths, and a lower one may exist. Moves between sites are taken to be faster than the step.", "known_errors": ["Against 15 barriers of small molecules on Ru, Rh, Ir and NiAl, derived from measurements (three are those of functionals that match molecular beams, one of them RPBE), the mean absolute error was 0.41 eV (46% of the mean size) in rev-vdW-DF2, 0.50 (55%) in r²SCAN+rVV10, 0.35 (39%) in optB88-vdW and 0.16 (18%) in RPBE. On average rev-vdW-DF2 put the 7 from the gas 0.56 eV (77%) too low, the 5 splittings on the surface 0.29 eV (31%) too low and the 3 recombinations 0.28 eV (22%) too high. In rev-vdW-DF2, 29 differences between them of over 0.2 eV (0.87 on average) were 58% off, and 86% had the right sign. So rev-vdW-DF2 missed our pass mark (0.2 eV and 25%, with differences under 50% off and 85% right in sign). RPBE met it. Trends between faces are barely tested. No measured case had a halogen, a precursor or a large ligand, or was on Mo or a silicide.", "That check is of clean faces. Among spectators only two values were checked, water's binding among O on Ru and CO's barrier to burning among O on Rh (with 0.44 of a layer, against the measured 0.5), and the mean absolute error was 0.18 eV (20% of the mean size) in rev-vdW-DF2, 0.33 (37%) in r²SCAN+rVV10, 0.18 (21%) in optB88-vdW and 0.27 (30%) in RPBE. These are too few for a pass.", "A lower arrangement may exist. A fragment that is no step's reactant has seldom had such a start.", "Of 161 random states and tops on covered faces, a search twice as long from another seed found one lower by over 0.1 eV for 29 (18%), by 1.12 eV at most, and only a higher one for 25. It found one for 1 of the 2 that had none.", "In 14 random cases with no spin in the narrower cells, VASP's r²SCAN+rVV10 gave the saddles' heights over their two ends within 0.008 eV of this program's on average (1.0% of their mean size), and 0.04 eV at worst."], "outcome": "In DFT a rough band between a minimum of the reactants and one of the products showed no saddle above both, so the top is the highest minimum on it.", "top_above_the_reactants_eV": {"covered": {"rev-vdW-DF2": 0.0, "r²SCAN+rVV10": 0.01, "optB88-vdW": 0.0, "RPBE": -0.01, "range": "0.02 eV, of values near zero (0.01 eV without RPBE)"}, "clean": {"rev-vdW-DF2": 0.35, "r²SCAN+rVV10": 0.23, "optB88-vdW": 0.45, "RPBE": 0.42}}, "top_above_the_free_molecule_eV": {"covered": {"rev-vdW-DF2": -0.4, "r²SCAN+rVV10": -0.49, "optB88-vdW": -0.47, "RPBE": 0.2, "range": "0.69 eV, 177% of their mean size (0.09 eV without RPBE)", "signs": "differ, but only by RPBE's"}, "clean": {"rev-vdW-DF2": 0.04, "r²SCAN+rVV10": -0.1, "optB88-vdW": 0.06, "RPBE": 0.59}}, "top_above_the_products_eV": {"covered": {"rev-vdW-DF2": 1.15, "r²SCAN+rVV10": 1.33, "optB88-vdW": 0.95, "RPBE": 0.86, "range": "0.47 eV, 44% of their mean size (0.38 eV without RPBE)"}, "clean": {"rev-vdW-DF2": 1.7, "r²SCAN+rVV10": 1.9, "optB88-vdW": 1.74, "RPBE": 1.74}}, "reaction_energy_eV": {"covered": {"rev-vdW-DF2": -1.15, "r²SCAN+rVV10": -1.31, "optB88-vdW": -0.95, "RPBE": -0.87, "range": "0.44 eV, 41% of their mean size (0.36 eV without RPBE)", "signs": "agree"}, "clean": {"rev-vdW-DF2": -1.36, "r²SCAN+rVV10": -1.66, "optB88-vdW": -1.3, "RPBE": -1.32}}, "rise_of_the_top_from_the_clean_face_eV": {"rev-vdW-DF2": -0.44, "r²SCAN+rVV10": -0.39, "optB88-vdW": -0.53, "RPBE": -0.39, "range": "0.14 eV, 32% of their mean size (0.14 eV without RPBE)", "signs": "agree"}, "rates": {"about": "By transition-state theory, at kT/h over the highest in free energy of the top and the two sides, with no tunnelling, diffusion or count of equivalent paths. Where two fragments meet, a constant is per site, and is to be multiplied by both coverages. The adsorbate's atoms vibrate harmonically on a rigid slab, with imaginary modes and those under 50 cm⁻¹ raised to that, which understates the entropy of what is loosely bound. They leave out the layer's own vibrations and the entropy of its arrangements.", "°C": [200, 300, 400], "forward": {"rev-vdW-DF2_zero_point_change_to_the_top_eV": 0.0, "rev-vdW-DF2_prefactor_over_the_top_at_300_°C_per_s": "1.2e+13", "log10_rate_constant_per_s": {"rev-vdW-DF2": [13.0, 13.1, 13.1], "r²SCAN+rVV10": [12.8, 13.0, 13.0], "optB88-vdW": [13.0, 13.1, 13.1], "RPBE": [13.0, 13.1, 13.1], "range": [0.2, 0.1, 0.1], "range_without_RPBE": [0.2, 0.1, 0.1]}}, "backward": {"rev-vdW-DF2_zero_point_change_to_the_top_eV": 0.04, "rev-vdW-DF2_prefactor_over_the_top_at_300_°C_per_s": "2.8e+14", "log10_rate_constant_per_s": {"rev-vdW-DF2": [1.6, 3.9, 5.6], "r²SCAN+rVV10": [-0.3, 2.4, 4.3], "optB88-vdW": [3.7, 5.7, 7.1], "RPBE": [4.6, 6.4, 7.7], "range": [4.9, 4.0, 3.4], "range_without_RPBE": [4.0, 3.3, 2.8]}}, "from_the_gas": {"about": "Of an ideal gas that is trapped at every collision, and then either leaves or takes this step, on 15 sites a nm².", "collisions_per_site_and_s_at_10_Pa": [12000.0, 11000.0, 10000.0], "log10_chance_per_collision": {"rev-vdW-DF2": [0.0, 0.0, 0.0], "r²SCAN+rVV10": [0.0, 0.0, 0.0], "optB88-vdW": [0.0, 0.0, 0.0], "RPBE": [-4.6, -4.0, -3.5], "range": [4.6, 4.0, 3.5], "range_without_RPBE": [0.0, 0.0, 0.0]}}}, "in_rev-vdW-DF2": {"apart": {"SiH3CH3*": "no bond to the slab", "SiH2CH3*": "Si to 2 Pt; H to 1 Pt", "H*": "H to 2 Pt"}, "along_the_path": {"before": {"eV_against_the_top_on_the_structures_mesh": 0.0, "parting_Si5–H7_Å": 1.49, "bonded": "no bond to the slab"}, "top": {"eV_against_the_top_on_the_structures_mesh": 0.0, "parting_Si5–H7_Å": 1.49, "bonded": "no bond to the slab"}, "after": {"eV_against_the_top_on_the_structures_mesh": -0.66, "parting_Si5–H7_Å": 2.74, "bonded": "Si to 2 Pt; H to 2 Pt; H to 1 Pt"}}, "at_the_top": {"bonds_to_the_slab_Å": "none, and the nearest contact is 2.02 Å", "own_bonds_Å": {"C1–H2": 1.1, "C1–H3": 1.1, "C1–H4": 1.1, "C1–Si5": 1.87, "Si5–H6": 1.49, "Si5–H7": 1.49, "Si5–H8": 1.54}, "bader_charge_e": 0.08, "bader_charges_e": {"C1": -0.74, "H2": 0.03, "H3": 0.03, "H4": 0.02, "Si5": 2.63, "H6": -0.65, "H7": -0.65, "H8": -0.58}, "work_function_eV": {"the_layer_alone": 5.58, "with_it": 5.27}, "wavenumbers_cm-1": "30 39 48 82 111 153 232 499 506 689 823 834 862 895 915 1241 1398 1399 1834 2150 2162 2935 3011 3020", "structure_Å": "C1 0.00 0.00 4.85; H2 1.02 -0.23 4.51; H3 -0.41 0.76 4.17; H4 0.05 0.42 5.86; Si5 -1.06 -1.54 4.84; H6 -0.58 -2.57 5.81; H7 -2.50 -1.25 5.08; H8 -0.99 -2.23 3.47"}}, "notes": ["SiH3CH3* is taken as it lands from the gas, with no full bond from its Si to the slab. A form with one may be much lower, and may be the one in which it lands on another face.", "In RPBE the reactant lies above the free molecule at this structure, so barriers and rates from that state mean little there."], "doubts": ["Some of these results are doubtful; see the notes after them."], "notes_on_the_results": {"doubts": ["In rev-vdW-DF2 2 of 5 starts of SiH3CH3* didn't stay as they were. The lowest of those became SiHCH3* + 2 H*, 1.66 eV below the given state, which may be short-lived.", "On PET-MAD 39 of 40 starts of SiH3CH3* broke up, so it may split as it lands. Its state is only the lowest that stayed whole.", "In rev-vdW-DF2 3 of 6 starts of SiH2CH3* didn't stay as they were. The lowest of those became SiCH3* + 2 H*, 1.59 eV below the given state, which may be short-lived."]}, "run_times": ["a search for a fragment's layers with the learned potential PET-MAD (128 atoms): 9,086 s on 16 vCPUs (AMD EPYC).", "anneals by molecular dynamics, and relaxations with a learned potential, and not DFT (124 atoms): 121 s on one shared H100.", "relaxations with a learned potential, and not DFT (124 atoms): 1 s on one shared H100.", "rev-vdW-DF2 relaxation of a slab in our DFT code, 4 runs (124 atoms): 258 to 484 s each on 16 vCPUs (AMD EPYC).", "rev-vdW-DF2 single point on a slab in our DFT code, with a search for lower electronic states, 4 runs (124 to 132 atoms): 82 to 1,715 s each on 16 vCPUs (AMD EPYC, Intel Xeon).", "a search for a fragment's poses with the learned potential PET-MAD (132 atoms): 747 s on 16 vCPUs (Intel Xeon).", "a search for a step's saddles with the learned potential PET-MAD (132 atoms): 1,414 s on 16 vCPUs (AMD EPYC).", "rev-vdW-DF2 search for a saddle and its ends in our DFT code, with the learned potential PET-MAD choosing the steps (132 atoms): 3,956 s on 16 vCPUs (AMD EPYC).", "r²SCAN+rVV10 single point on a slab in our DFT code, with a search for lower electronic states, 2 runs (124 to 132 atoms): 331 to 641 s each on 16 vCPUs (Intel Xeon).", "optB88-vdW single point on a slab in our DFT code, with a search for lower electronic states, 2 runs (124 to 132 atoms): 103 to 150 s each on 16 vCPUs (AMD EPYC, Intel Xeon).", "RPBE single point on a slab in our DFT code, with a search for lower electronic states, 2 runs (124 to 132 atoms): 66 to 85 s each on 16 vCPUs (Intel Xeon).", "rev-vdW-DF2 force constants of an adsorbate by finite differences in our DFT code, 2 runs (132 atoms): 812 to 2,640 s each on 16 vCPUs (AMD EPYC, Intel Xeon)."]}